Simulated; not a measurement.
{"property": "formation energy and charge levels of a defect in a 2D semiconductor or insulator", "host": "monolayer MoTe₂ (2H)", "formula": "MoTe2", "defect": "Ta on a site of Mo beside O on a site of Te", "symbol": "Ta_Mo–O_Te", "series": ["Atoms on a site of Mo, beside O on a site of Te, in monolayer MoTe₂, with what is put in changing", "Monolayers with Ta on the site of a cation beside O on the site of an anion, with the host changing"], "method": "Plane-wave PAW DFT in our DFT code, on a free-standing monolayer that repeats only in its plane, with no symmetry and no vibrations. r²SCAN+rVV10 made 59 rough relaxations in a cell of 36 sites at one k-point, from different sites, remade bonds, random moves and net spins, and from the lowest neutral shapes among 120 relaxations in a learned potential. The search had no starts from the learned potential PET-MAD. In 3,051 other cases its starts gave a neutral form over 0.1 eV (4% of a typical gap) below the other first starts' in 1.0%, and such a form of another defect in 2.4%. That test covered only neutral states. r²SCAN+rVV10 relaxed the lowest few at each charge in the main cell of 108 sites at Γ, and HSE06, which has no dispersion here, relaxed the lowest few of those, and each charge's shape at the next. r²SCAN+rVV10 also tried HSE06's lowest. rev-vdW-DF2 relaxed only r²SCAN+rVV10's lowest, or failing that HSE06's. Each of these three functionals has its own lattice, which is held. Forces were brought under 0.025 eV/Å. The charges from −2 to +2 were tried. The screened hybrid is a single point on HSE06's structure. It is r²SCAN with a share of exact exchange that follows the sheet's calculated screening, from 5% at short range to 100% at long range. Spin–orbit coupling is only in the values that name it, which are single points with any moment along the normal. Each listed charge's lowest state in the main cell was tested by our DFT code's search for lower electronic states. A charged cell is corrected to a lone defect by our own form of the dielectric-slab correction (after Komsa and others, Phys. Rev. X 4, 031044), with r²SCAN+rVV10's static polarisabilities and the far atoms' potentials.", "lab_check_and_known_error": "This kind missed its lab check for levels, sites and ionisation energies, and passed it for the type of doping. The levels were measured by tunnelling in Mo and W dichalcogenides on substrates, while these sheets are free, and are themselves uncertain by 0.1 to 0.35 eV. With spin–orbit shifts added, HSE06's one-electron levels missed 21 measured depths by 0.30 eV on average (14% of the gap, against a mark of 10%), mostly by being shallower, and ordered 87% of clearly different pairs rightly. Its charge transition levels missed 12 by 0.29 eV (15%), the screened hybrid's by 0.27 (14%), and both ordered only 55% rightly. HSE06 had the measured type of doping in 24 of 26 cases, and the site, shape or spin in 10 of 14, some of them measured on thicker crystals, and two hosts' ionisation energies missed by 3% on average. Before doubtful measurements were set aside those were 25 of 29, 10 of 15 and, for three hosts, 6%. No formation energy was checked against a measurement. In r²SCAN+rVV10, and mostly in Mo and W dichalcogenides, a cell about twice as large moved formation energies and levels by 0.02 eV on average (under 1% of the mean energy or gap), though a shallow carrier's can move by 0.2. In that functional VASP repeated 49 formation energies to 0.02 eV on average (0.7% of their mean size), and 99 levels to under 0.01 eV (0.3% of the gap). In 59 cases from across this kind, a search with three times the starts found an HSE06 state that was over 0.1 eV lower (4% of a typical gap) at 10 of 195 charges, by up to 0.85 eV, though at none in a Mo or W dichalcogenide.", "definitions": "A defect counts as named while its guests stay near their sites and no other atom leaves its own by most of a bond. Other defects of the same atoms, such as swaps, weren't searched in full. Charge transition levels are thermodynamic, between the lowest shapes and spins found at each charge, and include the weakly screened energy of charging a sheet in vacuum. Of the band gaps, only the screened hybrid's and G₀W₀'s have that energy too, so a level just beyond another method's edge (a negative depth) can be inside a free sheet's gap. The screened hybrid's depths can be a few tenths of an eV too large, as its gap is mostly wider than G₀W₀'s and lacks spin–orbit coupling. A substrate or a dielectric would narrow the gap, and make donors and acceptors shallower. A carrier spreads over the cell if its mean weight on the outer half of the atoms is over 60% of that on all. A charge that is only such a carrier isn't counted, and a method that doesn't hold a charge has no value for its levels. A defect that is positive at mid-gap acts as a donor, and one that is negative as an acceptor, while a neutral one may still be a deep trap. There two charges are given where a level lies within 0.1 eV, and a neutral defect's spread carrier counts as given up. The screening length is 2π times the in-plane polarisability. One-electron levels are Kohn–Sham eigenvalues above that method's valence band, aligned by the far atoms with no charge correction. They're among the ten bands on either side of the last filled one, less those that spread over the cell. Without spin or spin–orbit coupling each holds two electrons. HSE06's solid reservoirs have r²SCAN+rVV10's cells, which are scaled to its own minimum unless they hold layers, chains or molecules. In a limit that is rich in one of the host's elements, the monolayer sets the other's, and no further compound is considered. A method in which the monolayer is unstable against its elements has no such limits. Heights count from the bent sheet, and nearest atoms are in Å from the defect's middle, with z along the normal. Moments are Hirshfeld's. A small v is a vacancy.", "notes": ["At the charge +2, r²SCAN+rVV10 didn't hold a further hole at the defect.", "In r²SCAN+rVV10 the level to the charge -2 lies well inside the conduction band, and isn't listed.", "In the screened hybrid the charge +1 is stable over less than 0.15 eV, which is within the method's error."], "host_values": {"lattice_constants_Å": {"HSE06": [3.512], "r²SCAN+rVV10": [3.54], "rev-vdW-DF2": [3.538]}, "bonds_in_HSE06_Å": {"Mo–Te": [2.7]}, "band_gap_eV": {"HSE06": 1.57, "screened hybrid": 1.9, "r²SCAN+rVV10": 1.17, "rev-vdW-DF2": 1.11, "r²SCAN+rVV10 with spin–orbit coupling": 1.04, "G₀W₀ from r²SCAN, on HSE06's structure": 1.67}, "valence_band_from_the_vacuum_eV": {"HSE06": -5.22, "screened hybrid": -5.4, "r²SCAN+rVV10": -5.08, "rev-vdW-DF2": -5.08, "r²SCAN+rVV10 with spin–orbit coupling": -4.95}, "static_screening_length_in_r²SCAN+rVV10_Å": 67.6, "carriers_trapped_by_the_perfect_sheet": {"about": "In the same cells and methods, the sheet with no defect was searched for a pair of holes or of electrons that traps itself, from joined atoms and broken bonds, and in HSE06 for a single carrier, from a few distortions. A positive depth means that they are lower trapped than in the band, and a negative one that the state is metastable. No barrier to trapping was calculated, and none of this was checked against a measurement.", "states": [{"carriers": "an electron", "structure_in_HSE06": "No bond is made or broken. The largest moment is 0.78 μB, on Mo.", "transition": "(0/-1)", "below_the_conduction_band_eV": {"HSE06": -0.06, "screened hybrid": 0.02}}, {"carriers": "two electrons", "structure_in_HSE06": "No bond is made or broken. The largest moment is 0.80 μB, on Mo.", "transition": "(0/-2)", "below_the_conduction_band_eV": {"HSE06": -0.33, "screened hybrid": -0.24}}]}, "formation_energy_eV_per_formula_unit": {"HSE06": -1.0, "r²SCAN+rVV10": -0.66, "rev-vdW-DF2": -0.53}}, "formation_energy_when_neutral_eV": {"from bcc Ta, O₂ gas, bcc Mo and solid Te (P3_121)": {"HSE06": -2.23, "r²SCAN+rVV10": -2.53, "rev-vdW-DF2": -2.46}, "on the two limits": "They are lower bounds, since a guest's own compounds with the host's elements may form first, which can raise them by several eV.", "Mo-rich, with Ta from bcc Ta and O from O₂ gas": {"HSE06": -2.73, "r²SCAN+rVV10": -2.86, "rev-vdW-DF2": -2.72}, "Te-rich, with Ta from bcc Ta and O from O₂ gas": {"HSE06": -3.23, "r²SCAN+rVV10": -3.19, "rev-vdW-DF2": -2.99}}, "energy_to_part_it_into_its_two_neutral_defects_eV": {"HSE06": 0.59, "r²SCAN+rVV10": 0.52, "rev-vdW-DF2": 0.43}, "charge_with_the_Fermi_level_at_mid_gap": {"HSE06": "-1", "screened hybrid": "-1", "r²SCAN+rVV10": "-1", "rev-vdW-DF2": "-1"}, "charges_stable_within_the_gap": {"HSE06": [0, -1], "screened hybrid": [1, 0, -1]}, "charge_transition_levels": [{"transition": "(+1/0)", "caution": "Some of these results are doubtful; see the notes after them.", "from_the_vacuum_eV": {"HSE06": -5.45, "screened hybrid": -5.4, "r²SCAN+rVV10": -5.34, "rev-vdW-DF2": -5.3}, "above_the_valence_band_eV": {"HSE06": -0.23, "screened hybrid": 0.0, "r²SCAN+rVV10": -0.26, "rev-vdW-DF2": -0.22}, "below_the_conduction_band_eV": {"HSE06": 1.8, "screened hybrid": 1.9, "r²SCAN+rVV10": 1.43, "rev-vdW-DF2": 1.33}, "notes_on_the_results": {"caution": ["At the charge +1 the carrier is lower when spread over the cell in HSE06 and r²SCAN+rVV10, where a higher state that holds it is counted."]}}, {"transition": "(0/-1)", "from_the_vacuum_eV": {"HSE06": -4.58, "screened hybrid": -4.57, "r²SCAN+rVV10": -4.6, "rev-vdW-DF2": -4.69, "r²SCAN+rVV10 with spin–orbit coupling": -4.57}, "above_the_valence_band_eV": {"HSE06": 0.64, "screened hybrid": 0.83, "r²SCAN+rVV10": 0.48, "rev-vdW-DF2": 0.39, "r²SCAN+rVV10 with spin–orbit coupling": 0.38}, "below_the_conduction_band_eV": {"HSE06": 0.93, "screened hybrid": 1.07, "r²SCAN+rVV10": 0.7, "rev-vdW-DF2": 0.72, "r²SCAN+rVV10 with spin–orbit coupling": 0.66}}], "agreement_of_the_methods": "HSE06, r²SCAN+rVV10 and rev-vdW-DF2 agree on the sign of the formation energy from the elements, and span 0.30 eV, or 12% of the largest. HSE06, screened hybrid, r²SCAN+rVV10 and rev-vdW-DF2 agree on its charge at mid-gap. From the vacuum, the 4 functionals' (+1/0) levels span 0.15 eV, or 10% of HSE06's gap. From the vacuum, the 4 functionals' (0/-1) levels span 0.12 eV, or 8% of HSE06's gap.", "states": [{"charge": 1, "method": "HSE06", "net_spin_μB": 0, "structure": "One Ta lies 0.32 Å sideways from a site of Mo, with 1 O at 1.94 Å, 5 Te at 2.77, 2.81 (×2) and 2.83 (×2) Å and 4 Mo at 3.11 (×2) and 3.54 (×2) Å. One O lies 0.88 Å inwards from a site of Te, with 1 Ta at 1.94 Å and 2 Mo at 2.10 Å. The two sites are 2.71 Å apart. The Ta and the O are 1.95 Å apart.", "Bader_charges_e": ["Ta +1.63", "O -1.19"], "one_electron_levels_in_the_gap_eV": {"HSE06": ["0.33: empty, 64% on Mo, 30% on Te, 5% on Ta", "1.44: empty, 79% on Mo, 19% on Te"]}, "charge_correction_eV": 0.64, "nearest_atoms": ["Ta 0.00 -0.87 -0.05", "O 0.00 0.87 0.82", "Mo -1.62 1.78 -0.16", "Mo 1.62 1.78 -0.16", "Te 1.75 -2.17 1.71", "Te -1.75 -2.17 1.72", "Te 1.78 -2.22 -1.79", "Te -1.78 -2.22 -1.78", "Te 0.00 0.87 -2.21", "Te 3.38 0.88 1.72", "Te -3.38 0.88 1.72", "Te -1.70 3.78 1.69", "Te 1.70 3.78 1.69", "Mo 3.53 -1.13 -0.05", "Mo -3.53 -1.13 -0.05", "Mo -1.85 -4.31 0.00", "Mo 1.85 -4.31 0.00", "Mo 0.00 4.88 -0.08"]}, {"charge": 0, "method": "HSE06", "net_spin_μB": 1, "structure": "One Ta lies 0.30 Å sideways from a site of Mo, with 1 O at 1.96 Å, 5 Te at 2.78 and 2.80 (×4) Å and 6 Mo at 3.13 (×2), 3.54 (×2) and 3.85 (×2) Å. One O lies 0.90 Å inwards from a site of Te, with 1 Ta at 1.96 Å and 2 Mo at 2.09 Å. The two sites are 2.71 Å apart. The Ta and the O are 1.97 Å apart.", "largest_moments_μB": ["Mo 0.51", "Mo 0.50", "Mo -0.08", "Mo -0.08", "Mo 0.07"], "Bader_charges_e": ["Ta +1.63", "O -1.19"], "one_electron_levels_in_the_gap_eV": {"HSE06": ["1.35: up, empty, 74% on Mo, 24% on Te", "0.72: down, empty, 61% on Mo, 29% on Te, 9% on Ta"], "r²SCAN+rVV10 with spin–orbit coupling": ["0.23: empty", "0.94: empty"]}, "nearest_atoms": ["Ta 0.00 -0.88 -0.08", "O 0.00 0.88 0.80", "Mo -1.61 1.80 -0.17", "Mo 1.61 1.80 -0.17", "Te 1.74 -2.14 1.72", "Te -1.74 -2.14 1.72", "Te -1.77 -2.21 -1.81", "Te 1.77 -2.21 -1.81", "Te 0.00 0.90 -2.22", "Te 3.38 0.88 1.70", "Te -3.38 0.88 1.70", "Te 1.70 3.79 1.69", "Te -1.70 3.79 1.69", "Mo 3.53 -1.14 -0.06", "Mo -3.53 -1.14 -0.06", "Mo -1.82 -4.27 -0.01", "Mo 1.82 -4.27 -0.01", "Mo 0.00 4.89 -0.08"]}, {"charge": -1, "method": "HSE06", "net_spin_μB": 0, "structure": "One Ta lies 0.25 Å sideways from a site of Mo, with 1 O at 2.01 Å, 5 Te at 2.79 Å and 6 Mo at 3.16 (×2), 3.53 (×2) and 3.75 (×2) Å. One O lies 0.91 Å inwards from a site of Te, with 1 Ta at 2.01 Å and 2 Mo at 2.07 Å. The two sites are 2.71 Å apart. The Ta and the O are 2.01 Å apart.", "Bader_charges_e": ["Ta +1.60", "O -1.19"], "one_electron_levels_in_the_gap_eV": {"HSE06": ["0.11: filled, 66% on Mo, 27% on Te, 5% on Ta"], "r²SCAN+rVV10 with spin–orbit coupling": []}, "charge_correction_eV": 0.66, "nearest_atoms": ["Ta 0.00 -0.90 -0.12", "O 0.00 0.90 0.78", "Mo -1.59 1.83 -0.17", "Mo 1.59 1.83 -0.17", "Te 1.72 -2.09 1.72", "Te -1.72 -2.09 1.72", "Te -1.76 -2.18 -1.85", "Te 1.76 -2.18 -1.85", "Te 0.00 0.94 -2.22", "Te 3.37 0.90 1.68", "Te -3.37 0.90 1.68", "Te 1.70 3.81 1.69", "Te -1.70 3.81 1.69", "Mo 3.52 -1.13 -0.07", "Mo -3.52 -1.13 -0.07", "Mo 1.75 -4.21 -0.03", "Mo -1.75 -4.21 -0.03", "Mo 0.00 4.92 -0.08"]}], "run_times": ["r²SCAN+rVV10 single point in our DFT code (36 atoms): 14 s on 4 vCPUs (AMD EPYC).", "r²SCAN+rVV10 rough relaxations of the search, up to eight in turn, in our DFT code, 14 runs (36 atoms): 69 to 2,138 s each on 4 vCPUs (AMD EPYC, AMD EPYC 9755).", "relaxations with a learned potential, and not DFT (36 atoms): 9 s on one shared H100.", "r²SCAN+rVV10 single point in our DFT code, 5 runs (108 atoms): 46 to 273 s each on 16 vCPUs (AMD EPYC, AMD EPYC 9755).", "r²SCAN+rVV10 relaxation in our DFT code, 6 runs (108 atoms): 206 to 650 s each on 16 vCPUs (AMD EPYC 9755, Intel Xeon 6975P-C).", "HSE06 single point in our DFT code (108 atoms): 408 s on 16 vCPUs (AMD EPYC).", "HSE06 relaxation in our DFT code, 4 runs (108 atoms): 17 to 30 s each on one H100.", "HSE06 search for a lower electronic state in our DFT code, 3 runs (108 atoms): 83 to 134 s each on one H100.", "r²SCAN+rVV10 search for a lower electronic state in our DFT code, in which at least one calculation stopped for want of memory, 2 runs (108 atoms): 553 to 2,426 s each on 16 vCPUs (AMD EPYC 9755).", "r²SCAN+rVV10 search for a lower electronic state in our DFT code, 2 runs (108 atoms): 34 to 53 s each on one H100.", "screened hybrid single point in our DFT code (108 atoms): 43 s on one H200.", "screened hybrid single point with a search for a lower electronic state in our DFT code, 3 runs (108 atoms): 67 to 183 s each on one H100.", "rev-vdW-DF2 single point in our DFT code (108 atoms): 52 s on 16 vCPUs (AMD EPYC).", "rev-vdW-DF2 relaxation with a search for a lower electronic state in our DFT code, 3 runs (108 atoms): 208 to 754 s each on 16 vCPUs (AMD EPYC 9755, Intel Xeon 6975P-C).", "r²SCAN+rVV10 spin–orbit single point in our DFT code (108 atoms): 17 s on one H100.", "r²SCAN+rVV10 spin–orbit single point with a search for a lower electronic state in our DFT code, 3 runs (108 atoms): 29 to 74 s each on one H100.", "r²SCAN+rVV10 search for a lower electronic state in our DFT code (108 atoms): 1,059 s on 16 vCPUs (AMD EPYC 9755)."]}